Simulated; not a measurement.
{"formula": "SiC", "space_group": "F-43m", "property": "a dopant's or impurity's charge states, levels and formation energy", "of": {"defect": "Cd on Si's site"}, "series": ["Guests on Si's site in SiC (F-43m)", "Cd on Si's site in different crystals"], "results": {"r²SCAN": {"method": {"name": "r²SCAN supercell at one k-point, searched from several starting structures in PBEsol, corrected for its size, and set against HSE06's band edges, with the energies of the states that are stable or nearly so from a larger supercell of 144 atoms", "program": "VASP 6.6.1 for the supercells and the alignment of the band edges, and our DFT code for the host's permittivities, gap in HSE06 and competing phases, with our own scripts for the search, the relaxations and the size correction", "known_error": "As it's run here, against 16 measured levels of s and p elements on a site (12 in Si or Ge), this method was 0.09 eV off on average, or 7% of the gap (34% at worst), where guessing mid-gap is 31% off. That passed our mark. It gave no value for 2 more. The tests of the method as it's run here weren't blind: the calculation, and our rules for which values count, were refined after results on those cases had been seen, though nothing was fitted to them. Formation energies were checked only for 8 interstitial 3d metals in Si, and were 0.43 eV (16%) from measured ones on average, and mostly too low.", "formation_energies": "They are VASP's, all lowered by 0.07 eV, which is our DFT code's difference from it on single points at a charge of 0, each with its own elements. That is because VASP's PAW files here are lighter."}, "values": {"host_band_gap_in_HSE06_eV": 2.23, "stable_charges": [1, 0, -1, -2], "further_charges_may_be_stable": true, "transition_levels": [{"charges": "+1/0", "above_valence_band_eV": null, "below_conduction_band_eV": null}, {"charges": "0/-1", "above_valence_band_eV": 1.26, "below_conduction_band_eV": 0.97}, {"charges": "-1/-2", "above_valence_band_eV": 1.7, "below_conduction_band_eV": 0.52}], "formation_energy_with_fermi_level_at_valence_band_top_eV": {"+1": null, "0": 5.61, "-1": 6.87, "-2": 8.57}, "formation_energy_with_fermi_level_in_mid_gap_eV": 5.61, "growth_for_these_energies": {"favours_the_defect": "most", "chemical_potentials_from_elements_at_0_K_eV": {"Cd": 0.0, "Si": -0.59}, "in_equilibrium_with": ["elemental C", "elemental Cd"]}, "unpaired_electrons": {"+1": 3, "0": 2, "-1": 1, "-2": 0}}, "bader_charges": {"method": "Bader's partition of r²SCAN's density in our DFT code, on VASP's structures and spins, in units of e. They are usually much smaller than formal charges.", "by_the_cell's_charge": {"+1": {"guest": 0.81, "atom_that_it_replaces": 2.89, "nearest_neighbours": [{"element": "C", "count": 4, "mean_charge": -2.35, "in_the_perfect_crystal": -2.89}]}, "0": {"guest": 0.78, "atom_that_it_replaces": 2.89, "nearest_neighbours": [{"element": "C", "count": 4, "mean_charge": -2.47, "in_the_perfect_crystal": -2.89}]}, "−1": {"guest": 0.75, "atom_that_it_replaces": 2.89, "nearest_neighbours": [{"element": "C", "count": 4, "mean_charge": -2.59, "in_the_perfect_crystal": -2.89}]}, "−2": {"guest": 0.72, "atom_that_it_replaces": 2.89, "nearest_neighbours": [{"element": "C", "count": 4, "mean_charge": -2.72, "in_the_perfect_crystal": -2.89}]}}}, "second_code": {"method": "Our DFT code repeated the stable states in r²SCAN as single points on VASP's structures and spins, with its own PAW files and its own energies of the elements. It then searched each for a lower electronic state, with the spin free and the atoms held. The structures, the band edges, any change in a larger supercell and any hydrogen-like estimate are taken from the first calculation, so those aren't checked.", "levels_above_valence_band": {"(0/−1)": {"VASP_eV": 1.26, "dft_eV": 1.25, "difference_as_percent_of_the_gap": -0.6}, "(−1/−2)": {"VASP_eV": 1.7, "dft_eV": 1.68, "difference_as_percent_of_the_gap": -0.9}}, "formation_energy_from_the_elements_in_mid_gap": {"VASP_eV": 6.27, "dft_eV": 6.2, "difference_as_percent": -1.1}, "search_by_charge": {"+1": "It found no state more than 0.05 eV lower.", "0": "It found no state more than 0.05 eV lower.", "−1": "It found no state more than 0.05 eV lower.", "−2": "It found no state more than 0.05 eV lower."}}, "g0w0": {"method": "Our DFT code ran G₀W₀ from r²SCAN, without spin–orbit coupling, on the host's own cell, with a k-mesh of 6×6×6, and on the defect's closed shells, with the supercell's 72 sites and one k-point. A closed shell's quasiparticle gives the level with the atoms held, and our own code corrects that for the cell's size, taking its charge as a point. VASP's energy of the relaxation that follows is added where an electron leaves, and subtracted where one arrives. A level that takes several electrons at once is the mean of its steps. These levels weren't converged in the cell's size or checked against measurements, and a d or f level can depend strongly on the functional from which G₀W₀ starts.", "host's_gap_eV": 2.59, "levels": {"(−1/−2)": {"r²SCAN's_level_as_percent_of_HSE06's_gap": 76, "G₀W₀'s_level_above_its_valence_band_eV": 1.65, "as_percent_of_its_gap": 64, "steps": [{"from_charge": -2, "to_charge": -1, "G₀W₀'s_level_with_the_atoms_held_eV": 1.47, "r²SCAN's_relaxation_energy_eV": 0.24, "change_in_a_larger_supercell_eV": -0.06}]}}}}, "HSE06": {"method": {"name": "HSE06 supercell at one k-point, with the atoms relaxed from where r²SCAN left them after a search in PBEsol, and corrected for its size, with r²SCAN's changes of energy in a larger supercell of 144 atoms", "program": "Our DFT code, after the semilocal runs in VASP 6.6.1, with our own scripts for the search, the relaxations and the size correction", "known_error": "As it's run here, against 18 measured levels of s and p elements on a site (13 in Si or Ge), this method was 0.08 eV off on average, or 9% of the gap (36% at worst), and mostly too high, where guessing mid-gap is 32% off. That passed our mark. The tests of the method as it's run here weren't blind: the calculation, and our rules for which values count, were refined after results on those cases had been seen, though nothing was fitted to them."}, "values": {"host_band_gap_eV": 2.23, "stable_charges": [1, 0, -1, -2], "transition_levels": [{"charges": "+1/0", "above_valence_band_eV": 0.59, "below_conduction_band_eV": 1.63}, {"charges": "0/-1", "above_valence_band_eV": 1.02, "below_conduction_band_eV": 1.21}, {"charges": "-1/-2", "above_valence_band_eV": 1.48, "below_conduction_band_eV": 0.75}], "capture_of_a_carrier": {"charge_before": 0, "captures": "electron", "zero_phonon_line_eV": 1.21, "relaxation_energy_eV": 0.27, "mean_phonon_energy_meV": 70, "huang_rhys_factor": 3.8, "classical_barrier_to_nonradiative_capture_eV": 0.81, "emission_peak_if_radiative_eV": 0.94, "emission_width_at_300_K_eV": 0.35}}}, "DD-RSH-CAM": {"method": {"name": "DD-RSH-CAM supercell at one k-point, with the atoms relaxed from where r²SCAN left them after a search in PBEsol, and corrected for its size, with r²SCAN's changes of energy in a larger supercell of 144 atoms", "program": "Our DFT code, after the semilocal runs in VASP 6.6.1, with our own scripts for the search, the relaxations and the size correction", "known_error": "As it's run here, against 16 measured levels of s and p elements on a site (13 in Si or Ge), this method was 0.10 eV off on average, or 10% of the gap (42% at worst), and mostly too high, where guessing mid-gap is 31% off. That passed our mark. It gave no value for 2 more. The tests of the method as it's run here weren't blind: the calculation, and our rules for which values count, were refined after results on those cases had been seen, though nothing was fitted to them."}, "values": {"host_band_gap_eV": 2.44, "stable_charges": [1, 0, -1, -2], "transition_levels": [{"charges": "+1/0", "above_valence_band_eV": 0.8, "below_conduction_band_eV": 1.65}, {"charges": "0/-1", "above_valence_band_eV": 1.21, "below_conduction_band_eV": 1.23}, {"charges": "-1/-2", "above_valence_band_eV": 1.66, "below_conduction_band_eV": 0.78}], "capture_of_a_carrier": {"charge_before": 0, "captures": "electron", "zero_phonon_line_eV": 1.23, "relaxation_energy_eV": 0.28, "mean_phonon_energy_meV": 70, "huang_rhys_factor": 4.0, "classical_barrier_to_nonradiative_capture_eV": 0.81, "emission_peak_if_radiative_eV": 0.95, "emission_width_at_300_K_eV": 0.35}}}}, "formation_energy_from_the_elements_in_mid_gap": {"about": "The guest comes from its element at 0 K, and any atom that it replaces returns to its own, so no compound limits their chemical potentials. The Fermi level is in the middle of HSE06's gap, and each method has its own lowest charge there. The elements have r²SCAN's structures and magnetic orders in each method, but for weak moments and moves worth under 0.05 eV, and any change that r²SCAN found in a larger supercell is added in each. Unless it's noted otherwise, the r²SCAN and rev-vdW-DF2 values are VASP's, shifted by our DFT code's difference from it on single points in r²SCAN. The HSE06 value comes from the same code and supercells as its levels, with no dispersion forces. The rev-vdW-DF2 value comes from single points in VASP on r²SCAN's structures and spins, at each charge within 0.5 eV of the lowest in r²SCAN. HSE06's and rev-vdW-DF2's formation energies haven't been checked against measurements. The charge in mid-gap is 0 in r²SCAN, −1 in HSE06, 0 in rev-vdW-DF2.", "r²SCAN": {"program": "VASP, shifted towards our DFT code", "charge": 0, "energy_eV": 6.2}, "HSE06": {"program": "our DFT code", "charge": -1, "energy_eV": 6.54, "by_charge_with_fermi_level_at_valence_band_top_eV": {"+1": 6.04, "0": 6.63, "−1": 7.65, "−2": 9.13}}, "rev-vdW-DF2": {"program": "VASP, shifted towards our DFT code", "charge": 0, "energy_eV": 6.16}, "agreement": {"on_the_sign": "they agree", "spread_eV": 0.38, "spread_as_percent_of_the_mean_size": 6}}, "explaining_quantities": {"about": "These are for the first supercell, and the charges that came out stable, except those whose energy is only an estimate. Each functional relaxes from the last one's structure, and stops once it's predicted to gain under 8 meV more (16 in r²SCAN, after its first step), so distances may be a few hundredths of an Å off its own minimum, or still the last one's. One k-point can split bonds that should be equal, by as much as 6% for a soft centre in a narrow gap, and so a splitting of that size doesn't show a real distortion. A guest's move off its site may be false too. Orbitals are Kohn–Sham ones at the supercell's one k-point, which misses the band edges, and count from that functional's own valence-band top with no correction for the cell's charge, so they aren't transition levels. The nearest atoms needn't all be bonded.", "host_band_edges_on_r²SCAN's_structure_with_the_mean_potentials_aligned": {"r²SCAN": {"valence_band_top_eV": 0.0, "conduction_band_bottom_eV": 1.72}, "HSE06": {"valence_band_top_eV": -0.49, "conduction_band_bottom_eV": 1.74}}, "host_static_permittivity_in_r²SCAN_principal_values": [9.9, 9.9, 9.9], "r²SCAN": {"moments_and_shares": "within VASP's atomic spheres", "nearest_atoms_of_the_replaced_atom_Å": {"C": [1.89, 1.89, 1.89, 1.89]}, "by_charge": {"+1": {"is_settled": false, "nearest_atoms_Å": {"C": [2.18, 2.18, 2.19, 2.19]}, "guest_off_its_site_Å": 0.01, "largest_move_of_a_host_atom_Å": 0.3, "the_cell's_moment_μB": 3, "moment_on_the_guest_μB": 0.21, "highest_filled_orbital": {"eV": -0.09, "percent_on_the_guest": 5}, "lowest_empty_orbital": {"eV": 0.61, "percent_on_the_guest": 18}}, "0": {"nearest_atoms_Å": {"C": [2.13, 2.15, 2.19, 2.21]}, "guest_off_its_site_Å": 0.03, "largest_move_of_a_host_atom_Å": 0.3, "the_cell's_moment_μB": 2, "moment_on_the_guest_μB": 0.14, "highest_filled_orbital": {"eV": 0.37, "percent_on_the_guest": 18}, "lowest_empty_orbital": {"eV": 0.69, "percent_on_the_guest": 17}}, "-1": {"nearest_atoms_Å": {"C": [2.14, 2.14, 2.16, 2.21]}, "guest_off_its_site_Å": 0.02, "largest_move_of_a_host_atom_Å": 0.3, "the_cell's_moment_μB": 1, "moment_on_the_guest_μB": 0.07, "highest_filled_orbital": {"eV": 0.53, "percent_on_the_guest": 18}, "lowest_empty_orbital": {"eV": 0.85, "percent_on_the_guest": 17}}, "-2": {"nearest_atoms_Å": {"C": [2.16, 2.16, 2.16, 2.17]}, "guest_off_its_site_Å": 0.0, "largest_move_of_a_host_atom_Å": 0.28, "the_cell's_moment_μB": 0, "highest_filled_orbital": {"eV": 0.68, "percent_on_the_guest": 17}, "lowest_empty_orbital": {"eV": 2.64, "percent_on_the_guest": 3}}}}, "HSE06": {"moments_and_shares": "Hirshfeld's and Voronoi's, in our DFT code", "nearest_atoms_of_the_replaced_atom_Å": {"C": [1.89, 1.89, 1.89, 1.89]}, "by_charge": {"+1": {"nearest_atoms_Å": {"C": [2.17, 2.17, 2.17, 2.17]}, "guest_off_its_site_Å": 0.01, "largest_move_of_a_host_atom_Å": 0.29, "the_cell's_moment_μB": 3, "moment_on_the_guest_μB": 0.34, "highest_filled_orbital": {"eV": -0.12, "percent_on_the_guest": 2}, "lowest_empty_orbital": {"eV": 1.09, "percent_on_the_guest": 11}}, "0": {"nearest_atoms_Å": {"C": [2.11, 2.14, 2.2, 2.21]}, "guest_off_its_site_Å": 0.04, "largest_move_of_a_host_atom_Å": 0.29, "the_cell's_moment_μB": 2, "moment_on_the_guest_μB": 0.22, "highest_filled_orbital": {"eV": 0.39, "percent_on_the_guest": 10}, "lowest_empty_orbital": {"eV": 1.16, "percent_on_the_guest": 10}}, "-1": {"nearest_atoms_Å": {"C": [2.13, 2.13, 2.13, 2.22]}, "guest_off_its_site_Å": 0.03, "largest_move_of_a_host_atom_Å": 0.3, "the_cell's_moment_μB": 1, "moment_on_the_guest_μB": 0.11, "highest_filled_orbital": {"eV": 0.5, "percent_on_the_guest": 10}, "lowest_empty_orbital": {"eV": 1.4, "percent_on_the_guest": 10}}, "-2": {"nearest_atoms_Å": {"C": [2.15, 2.15, 2.15, 2.15]}, "guest_off_its_site_Å": 0.0, "largest_move_of_a_host_atom_Å": 0.26, "the_cell's_moment_μB": 0, "highest_filled_orbital": {"eV": 0.66, "percent_on_the_guest": 10}, "lowest_empty_orbital": {"eV": 3.17, "percent_on_the_guest": 1}}}}, "DD-RSH-CAM": {"moments_and_shares": "Hirshfeld's and Voronoi's, in our DFT code", "nearest_atoms_of_the_replaced_atom_Å": {"C": [1.89, 1.89, 1.89, 1.89]}, "by_charge": {"+1": {"nearest_atoms_Å": {"C": [2.18, 2.18, 2.19, 2.19]}, "guest_off_its_site_Å": 0.0, "largest_move_of_a_host_atom_Å": 0.3, "the_cell's_moment_μB": 3, "moment_on_the_guest_μB": 0.33, "highest_filled_orbital": {"eV": -0.14, "percent_on_the_guest": 2}, "lowest_empty_orbital": {"eV": 1.46, "percent_on_the_guest": 10}}, "0": {"nearest_atoms_Å": {"C": [2.12, 2.15, 2.21, 2.22]}, "guest_off_its_site_Å": 0.04, "largest_move_of_a_host_atom_Å": 0.31, "the_cell's_moment_μB": 2, "moment_on_the_guest_μB": 0.21, "highest_filled_orbital": {"eV": 0.43, "percent_on_the_guest": 10}, "lowest_empty_orbital": {"eV": 1.52, "percent_on_the_guest": 10}}, "-1": {"nearest_atoms_Å": {"C": [2.14, 2.14, 2.14, 2.24]}, "guest_off_its_site_Å": 0.03, "largest_move_of_a_host_atom_Å": 0.32, "the_cell's_moment_μB": 1, "moment_on_the_guest_μB": 0.1, "highest_filled_orbital": {"eV": 0.52, "percent_on_the_guest": 10}, "lowest_empty_orbital": {"eV": 1.75, "percent_on_the_guest": 10}}, "-2": {"nearest_atoms_Å": {"C": [2.15, 2.16, 2.16, 2.16]}, "guest_off_its_site_Å": 0.0, "largest_move_of_a_host_atom_Å": 0.27, "the_cell's_moment_μB": 0, "highest_filled_orbital": {"eV": 0.67, "percent_on_the_guest": 9}, "lowest_empty_orbital": {"eV": 3.4, "percent_on_the_guest": 1}}}}}, "structure": {"host": {"relaxed_in": "r²SCAN", "relaxed_by": "our DFT code", "cell": {"a": 4.357}, "sites": [["Si", "4a", 0, 0, 0], ["C", "4c", 0.25, 0.25, 0.25]], "starting_structure": "a measured one from the Crystallography Open Database"}, "defect_in_r²SCAN": {"supercell_vectors_Å": [[0.0, -4.357, 8.713], [8.713, 0.0, 4.357], [-4.357, 8.713, 0.0]], "the_16_nearest_atoms_from_the_guest_by_charge_Å": {"+1, not settled": [["C", 1.26, 1.25, 1.26], ["C", -1.27, 1.25, -1.26], ["C", 1.26, -1.27, -1.26], ["C", -1.26, -1.27, 1.26], ["Si", 2.21, 2.2, -0.01], ["Si", -0.01, 2.21, 2.21], ["Si", 0.01, 2.21, -2.22], ["Si", -2.22, 2.21, 0.01], ["Si", 2.21, -0.01, -2.22], ["Si", -2.22, 0.0, 2.21], ["Si", 2.22, -0.02, 2.22], ["Si", -0.02, -2.22, -2.21], ["Si", -2.22, -0.02, -2.22], ["Si", -2.22, -2.22, -0.01], ["Si", 2.21, -2.23, 0.01], ["Si", 0.01, -2.22, 2.22]], "0": [["C", -1.19, -1.26, 1.23], ["C", -1.2, 1.26, -1.27], ["C", 1.3, 1.27, 1.24], ["C", 1.29, -1.27, -1.27], ["Si", -2.17, -0.02, 2.18], ["Si", -2.17, 2.21, -0.02], ["Si", -2.17, 0.01, -2.21], ["Si", -2.18, -2.21, 0.02], ["Si", 0.03, 2.21, 2.19], ["Si", 0.01, -2.22, 2.2], ["Si", 0.01, -2.22, -2.21], ["Si", 2.23, -0.01, 2.2], ["Si", 0.02, 2.22, -2.23], ["Si", 2.24, 2.21, -0.02], ["Si", 2.23, 0.0, -2.23], ["Si", 2.23, -2.22, 0.0]], "-1": [["C", 1.26, -1.23, -1.22], ["C", -1.23, -1.22, 1.26], ["C", -1.23, 1.29, -1.23], ["C", 1.27, 1.29, 1.27], ["Si", 0.04, -2.18, -2.18], ["Si", -2.19, -2.17, 0.04], ["Si", -2.18, 0.04, -2.18], ["Si", 2.2, -0.02, -2.19], ["Si", -2.19, -0.01, 2.2], ["Si", 2.21, -2.19, -0.02], ["Si", -0.02, -2.19, 2.21], ["Si", -0.01, 2.22, -2.2], ["Si", -2.19, 2.23, -0.01], ["Si", 2.21, 0.01, 2.21], ["Si", 2.22, 2.22, 0.0], ["Si", 0.0, 2.23, 2.21]], "-2": [["C", 1.25, 1.24, 1.25], ["C", -1.25, -1.25, 1.25], ["C", 1.25, -1.25, -1.25], ["C", -1.25, 1.25, -1.25], ["Si", -2.19, -0.03, 2.19], ["Si", 2.19, 2.19, 0.03], ["Si", 0.04, 2.2, 2.19], ["Si", -2.2, -2.19, 0.03], ["Si", 2.19, -0.03, -2.19], ["Si", 0.03, -2.19, -2.19], ["Si", -2.19, 2.2, -0.03], ["Si", -0.03, -2.19, 2.2], ["Si", 2.2, 0.03, 2.19], ["Si", -0.03, 2.19, -2.2], ["Si", -2.2, 0.03, -2.19], ["Si", 2.19, -2.2, -0.03]]}}}, "notes": {"on all the methods": ["Charges from +2 to −2 were calculated, in a supercell of 72 atoms whose images lie 9.7 Å apart. There, at one mean-value k-point, away from Γ, VASP relaxed 32 defect structures with PBEsol, and then, with r²SCAN, the best at each charge that the defect held. A relaxation stops, often at its first step in the second functional, once it is predicted to gain under 4 meV more in the first or 8 meV in the second (16 after its first step), and that gain is counted. One that runs out of steps may have up to 50 meV left. The size correction (after Kumagai and Oba) uses a static permittivity of 9.9. Of the structures in PBEsol, 16 began from random distortions, at charges of +1, 0, −1 and −2. Where PBEsol left other forms near the best there, the lowest few were relaxed in r²SCAN too. That stage found no clearly lower state that is counted.", "Only the nearest neighbours are listed, so longer bonds may be left out.", "Every value leaves out spin–orbit coupling, which in r²SCAN hardly changes the host's gap.", "The host was relaxed with its symmetry kept. On a coarser k-mesh that both codes took, VASP's gap with the supercell's PAW files differs from our DFT code's in HSE06 by +0.004 eV (+0.2%), and in DD-RSH-CAM by +0.025 eV (+1.0%).", "DD-RSH-CAM's share of exact exchange comes from the electronic permittivity in r²SCAN, and wasn't made self-consistent. Fitted to the screening in the random-phase approximation on r²SCAN's bands, its inverse range is 1.45 Å⁻¹.", "The search can still miss a lower structure. In 91 settled defects of a random sample, twelve further random starting structures at each charge that they held lowered the least energy at some Fermi level by over 0.1 eV in 11, in r²SCAN's first supercell. The median of those falls was 0.4 eV (17% of the gap), and the largest 1.9 eV. Counting unstable charges too, 27 of 424 states fell by over 0.1 eV. This record's values include no such further random structures.", "To scale any error here, 0.1 eV is 4.5% of this crystal's gap in HSE06. The tests and other runs of ours that the methods' notes cite mostly used earlier builds of the programs."], "on r²SCAN": ["Aligned by the mean electrostatic potential, HSE06's valence-band top lies 0.49 eV below r²SCAN's, and its conduction-band bottom 0.01 eV above r²SCAN's, whose gap is 1.72 eV with the supercell's settings. Unless it is said below, a deep level stays put while those edges move, so its depth changes by that edge's shift.", "With r²SCAN, VASP also relaxed the states that are stable or nearly so in a larger supercell, of 144 atoms whose images lie 12.7 Å apart, and corrected them likewise. That changed their energies by −0.06 eV at +1, −0.02 eV at 0, −0.01 eV at −1, 0.00 eV at −1 with the hole trapped and −0.07 eV at −2. The results include those changes, while the structures and the relaxation that follows a capture are the first cell's. Any other charge takes the change of the nearest one that was repeated without a trapped carrier. Not all of that is settled.", "It isn't clear whether one of its orbitals shifts with a band edge from r²SCAN to HSE06, which leaves its donor level (between 1.43 and 1.92 eV below the conduction-band bottom) unsettled.", "At a charge of −2, it has 4 C at 2.16 Å, where Si had 4 C at 1.89 Å. At a charge of −1, with one unpaired electron and 37% of the atoms' spin on one C, it has 4 C at 2.14 to 2.21 Å, where Si had 4 C at 1.89 Å. At a charge of 0, with two unpaired electrons and 59% of the atoms' spin on three C and one Cd, it has 4 C at 2.13 to 2.21 Å, where Si had 4 C at 1.89 Å. At a charge of +1, with three unpaired electrons and 64% of the atoms' spin on four C and one Cd, it has 4 C at 2.19 Å, where Si had 4 C at 1.89 Å.", "Of that relaxation, 0.11 eV is the correction for the cell's size, mostly for the ions' polarisation beyond it. The motion and its forces are only those within the cell. By the forces that set off that motion, the phonons' mean energy is 72 meV, and so the Huang–Rhys factor is 3.3. That makes the band 0.31 eV wide at half its height in the cold, and 0.33 eV at 300 K. The two states' parabolas cross 1.1 eV up, which is the classical barrier to capture without light. Any error in HSE06's gap passes into these energies. Stiff modes rule the phonons' mean energy, so the Huang–Rhys factor is a lower bound. In our tests of an earlier version of this method in GaN, emission peaks were 0.15 to 0.9 eV too low, or 4 to 26% of its gap.", "These numbers aren't settled, and are only for information. With the Fermi level at the valence-band top, the formation energy came out at 4.81 eV at a charge of +1. Counted from the valence-band top, the runs put the level (+1/0) at 0.80 eV.", "The supercell's shape and volume were held, and the strain around this Cd reaches its images, so the formation energies may be too high or too low.", "The chemical potentials rest on energies at 0 K in r²SCAN, by our DFT code, of the elements, the host and any competing phases, each relaxed within its symmetry and searched for lower magnetic states in small cells. Those phases were picked from lists of known and predicted crystals by earlier calculations and learned potentials' estimates, so one may have been missed. Unmeasured cells that seem to be only the host with a little of the guest weren't counted."], "on HSE06": ["Our DFT code then relaxed the perfect cell and five of the defect's structures in HSE06, on the same lattice. The perfect cell's atoms hardly moved. The valence-band top is the perfect cell's highest level, moved by HSE06's step from its k-point to the true top, and the gap of 2.2 eV is HSE06's by our DFT code.", "At each structure's end our DFT code searched for a lower electronic state, with the net spin free. The atoms were held in that search, so it can miss a state that is lower only once they have moved. For the states that count it found none more than 0.03 eV lower.", "With r²SCAN, VASP also relaxed the states that are stable or nearly so in a larger supercell, of 144 atoms whose images lie 12.7 Å apart, and corrected them likewise. That changed their energies by −0.06 eV at +1, −0.02 eV at 0, −0.01 eV at −1 and −0.07 eV at −2. HSE06 wasn't run in that cell, and its energies at those charges are given the same changes. Any other charge takes the change of the nearest one that was repeated without a trapped carrier. Where its own hole is spread and not trapped, that state takes the change of the one without it.", "Not all of that study's levels are settled.", "At a charge of −2, it has 4 C at 2.15 Å, where Si had 4 C at 1.89 Å. At a charge of −1, with one unpaired electron and 37% of the atoms' spin on one C, it has 4 C at 2.13 to 2.22 Å, where Si had 4 C at 1.89 Å. At a charge of 0, with two unpaired electrons and 56% of the atoms' spin on three C and one Cd, it has 4 C at 2.11 to 2.21 Å, where Si had 4 C at 1.89 Å. At a charge of +1, with three unpaired electrons and 58% of the atoms' spin on four C and one Cd, it has 4 C at 2.17 Å, where Si had 4 C at 1.89 Å.", "The defect's own relaxation in HSE06 gained 0.01 eV at +1, 0.01 eV at 0, 0.02 eV at −1 and 0.01 eV at −2.", "At a charge of 0 the defect can capture an electron from the conduction-band bottom, which frees 1.21 eV. The atoms then move, by 0.7 amu^½ Å in mass-weighted distance, and give 0.27 eV to phonons, so the emission peaks at 0.94 eV. Of that relaxation, 0.10 eV is the correction for the cell's size, mostly for the ions' polarisation beyond it. The motion and its forces are only those within the cell. By the forces that set off that motion, the phonons' mean energy is 70 meV, and so the Huang–Rhys factor is 3.8. That makes the band 0.32 eV wide at half its height in the cold, and 0.35 eV at 300 K. The two states' parabolas cross 0.81 eV up, which is the classical barrier to capture without light. Any error in HSE06's gap passes into these energies. Stiff modes rule the phonons' mean energy, so the Huang–Rhys factor is a lower bound. This hybrid's light, as it's calculated here, wasn't checked against measurement.", "The search can miss holes that are trapped on separate anions, and the hybrid was given a further start for them only where its notes say so, on one choice of atoms. So a state with several holes may lie lower than any here, by some tenths of an eV or more, which would move or add levels on the valence band's side."], "on DD-RSH-CAM": ["Our DFT code then relaxed the perfect cell and five of the defect's structures in DD-RSH-CAM, on the same lattice. The perfect cell's atoms hardly moved. The valence-band top is the perfect cell's highest level, moved by DD-RSH-CAM's step from its k-point to the true top, and the gap of 2.4 eV is DD-RSH-CAM's by our DFT code. DD-RSH-CAM's share of exact exchange falls from 100% at short range to 15% at long range, which is the inverse of the crystal's electronic permittivity, and is half way between at 0.3 Å.", "At each structure's end our DFT code searched for a lower electronic state, with the net spin free. The atoms were held in that search, so it can miss a state that is lower only once they have moved. For the states that count it found none more than 0.03 eV lower.", "With r²SCAN, VASP also relaxed the states that are stable or nearly so in a larger supercell, of 144 atoms whose images lie 12.7 Å apart, and corrected them likewise. That changed their energies by −0.06 eV at +1, −0.02 eV at 0, −0.01 eV at −1 and −0.07 eV at −2. DD-RSH-CAM wasn't run in that cell, and its energies at those charges are given the same changes. Any other charge takes the change of the nearest one that was repeated without a trapped carrier. Where its own hole is spread and not trapped, that state takes the change of the one without it.", "As the Fermi level rises through the gap, the defect's charge goes from +1 to 0, then −1, then −2. (+1/0) lies 0.80 eV above the valence-band top and 1.65 eV below the conduction-band bottom. (0/−1) lies 1.21 eV above the valence-band top and 1.23 eV below the conduction-band bottom. (−1/−2) lies 1.66 eV above the valence-band top and 0.78 eV below the conduction-band bottom.", "That puts (+1/0) 1.43 eV, (0/−1) 0.97 eV and (−1/−2) 0.52 eV below HSE06's conduction-band bottom. Not all of that study's levels are settled.", "At a charge of −2, it has 4 C at 2.16 Å, where Si had 4 C at 1.89 Å. At a charge of −1, with one unpaired electron and 38% of the atoms' spin on one C, it has 4 C at 2.14 to 2.24 Å, where Si had 4 C at 1.89 Å. At a charge of 0, with two unpaired electrons and 57% of the atoms' spin on three C and one Cd, it has 4 C at 2.12 to 2.22 Å, where Si had 4 C at 1.89 Å. At a charge of +1, with three unpaired electrons and 59% of the atoms' spin on four C and one Cd, it has 4 C at 2.18 Å, where Si had 4 C at 1.89 Å.", "The defect's own relaxation in DD-RSH-CAM gained 0.00 eV at +1, 0.01 eV at 0, 0.01 eV at −1 and 0.00 eV at −2.", "At a charge of 0 the defect can capture an electron from the conduction-band bottom, which frees 1.23 eV. The atoms then move, by 0.7 amu^½ Å in mass-weighted distance, and give 0.28 eV to phonons, so the emission peaks at 0.95 eV. Of that relaxation, 0.10 eV is the correction for the cell's size, mostly for the ions' polarisation beyond it. The motion and its forces are only those within the cell. By the forces that set off that motion, the phonons' mean energy is 70 meV, and so the Huang–Rhys factor is 4.0. That makes the band 0.33 eV wide at half its height in the cold, and 0.35 eV at 300 K. The two states' parabolas cross 0.81 eV up, which is the classical barrier to capture without light. Any error in DD-RSH-CAM's gap passes into these energies. Stiff modes rule the phonons' mean energy, so the Huang–Rhys factor is a lower bound. This hybrid's light, as it's calculated here, wasn't checked against measurement.", "The search can miss holes that are trapped on separate anions, and the hybrid was given a further start for them only where its notes say so, on one choice of atoms. So a state with several holes may lie lower than any here, by some tenths of an eV or more, which would move or add levels on the valence band's side."]}, "run_times": ["HSE06 single point, with a search for lower states, in our DFT code (72 atoms): 85 s on 8 vCPUs (AMD EPYC).", "HSE06 relaxation, with a search for lower states, in our DFT code (72 atoms): 34 s on 8 vCPUs (AMD EPYC).", "HSE06 band edges of the host in our DFT code (2 atoms): 5 s on 16 vCPUs (AMD EPYC).", "HSE06 relaxation, with a search for lower states, in our DFT code, 5 runs (72 atoms): 12 to 21 s each on one H200.", "DD-RSH-CAM single point, with a search for lower states, in our DFT code (72 atoms): 107 s on 8 vCPUs (AMD EPYC).", "DD-RSH-CAM relaxation, with a search for lower states, in our DFT code (72 atoms): 48 s on 8 vCPUs (AMD EPYC).", "DD-RSH-CAM band edges of the host in our DFT code (2 atoms): 7 s on 16 vCPUs (AMD EPYC).", "DD-RSH-CAM relaxation, with a search for lower states, in our DFT code, 5 runs (72 atoms): 20 to 38 s each on one H200.", "HSE06 single point, with a search for lower states, in our DFT code (72 atoms): 15 s on one H200.", "DD-RSH-CAM single point, with a search for lower states, in our DFT code (72 atoms): 26 s on one H200.", "HSE06 single point of a reference in our DFT code, 2 runs (2 atoms): 7 to 35 s each on 8 vCPUs (AMD EPYC).", "r²SCAN single point, with a search for lower states, in our DFT code, 5 runs (72 atoms): 36 to 125 s each on 8 vCPUs (AMD EPYC, Intel Xeon).", "r²SCAN single point of a reference in our DFT code, 2 runs (2 atoms): 2 to 5 s each on 8 vCPUs (AMD EPYC).", "G₀W₀ of the host in our DFT code (2 atoms): 5 s on 16 vCPUs (AMD EPYC).", "G₀W₀ of a doped supercell in our DFT code (72 atoms): 83 s on 16 vCPUs (Intel Xeon)."]}